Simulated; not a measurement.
{"formula": "KAuF6", "space_group": "R-3m", "property": "elastic stiffness", "method": {"name": "r²SCAN, from the stresses under strains of about 1% with the atoms relaxed, at 0 K", "program": "dft", "known_error": "In our tests of r²SCAN on semiconductors and insulators without moments, the bulk modulus was typically 6% from the measured one (167 crystals), and the shear modulus 4%, mostly too high (57)."}, "notes": ["The constants are the independent ones, in Voigt's notation, with x along a and y in the plane of a and b.", "The first three moduli are a polycrystal's, as Hill's means of Reuss's and Voigt's bounds, and they give the sound speeds and the Debye temperature. The hydrostatic bulk modulus is a single crystal's, in the limit of zero pressure. The minimum conductivity is Cahill's estimate of what vibrations alone would carry in the same solid fully disordered, at high temperature, and isn't the crystal's.", "An elastically stable crystal can still have unstable vibrations.", "The values leave out spin–orbit coupling.", "The remaining notes are on the crystal's structure and ground state.", "A real form can lie above another if it is made at high pressure or temperature. DFT can also misrank two forms, as r²SCAN puts rutile above anatase, and hcp Co above bcc.", "In our tests on compounds of Rh, Ir, Pd, Pt or Au with oxygen or a halogen, the gap in r²SCAN was typically 30 to 50% narrower than HSE06's, which may itself be too wide."], "caution": "The crystal's structure or ground state is in some doubt; see the notes after the results.", "values": {"bulk_modulus_GPa": 21.7, "shear_modulus_GPa": 9.7, "young_modulus_GPa": 25.4, "poisson_ratio": 0.3, "elastically_stable": true, "elastic_constants_GPa": {"C11": 36.0, "C12": 18.3, "C13": 9.7, "C33": 48.1, "C44": 7.6, "C14": 0.2}, "density_g_per_cm3": 4.81, "hydrostatic_bulk_modulus_GPa": 21.7, "bulk_modulus_bounds_GPa": [21.7, 21.7], "shear_modulus_bounds_GPa": [9.2, 10.3], "universal_anisotropy_index": 0.59, "bulk_over_shear_modulus": 2.23, "young_moduli_along_x_y_z_GPa": [26.2, 26.2, 44.6], "linear_compressibilities_along_x_y_z_per_TPa": [15.8, 15.8, 14.4], "longitudinal_sound_speed_km_per_s": 2.69, "transverse_sound_speed_km_per_s": 1.42, "mean_sound_speed_km_per_s": 1.59, "debye_temperature_K": 192, "minimum_lattice_thermal_conductivity_W_per_m_K": 0.5}, "structure": {"cell": {"a": 7.596, "c": 7.254}, "sites": [["K", "3a", 0, 0, 0], ["Au", "3b", 0, 0, 0.5], ["F", "18h", 0.1157, 0.8843, 0.659]], "relaxed_in": "r²SCAN", "starting_structure": "a measured one from the Crystallography Open Database"}, "ground_state": {"method": "r²SCAN", "program": "dft", "energy_above_hull_meV_per_atom": 6, "magnetic_order": "none"}, "notes_on_the_results": {"notes": ["The remaining notes are on the crystal's structure and ground state.", "The crystal lies 6 meV per atom above another structure of this formula, one from our own calculations in space group R-3."]}, "run_times": {"this_property": ["r²SCAN relaxation in a fixed cell for the elastic constants, 4 runs (8 atoms, 160 k-points): from 6 s to 10 s (both of those: 3 steps) on 16 vCPUs (AMD EPYC), summing to 31 s.", "r²SCAN relaxation in a fixed cell for the elastic constants (8 atoms, 160 k-points, 2 steps): 8 s on 4 vCPUs (AMD EPYC).", "Together these used 8.8 vCPU-minutes."]}}